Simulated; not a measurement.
{"formula": "NaTiSe2", "space_group": "R-3m", "property": "magnetic moments under pressure", "method": {"name": "r²SCAN, from cells of slightly less and more volume with the shape and atoms relaxed, at 0 K", "program": "dft", "known_error": "In our tests of r²SCAN on three strongly magnetic metals, the net moment's fall with pressure was within 12% of the measured one in two of them, but three times too small in YFe₂, and in 29 crystals whose d ln m/d ln V was 1 or more, another meta-GGA found no magnetic order in half, and typically differed by a factor of two in the rest."}, "notes": ["The remaining notes are on the crystal's structure and ground state.", "Without a U, r²SCAN can turn an insulating sulfide or selenide with moments into a metal, as r²SCAN did GaV₄S₈ in our tests, though most such metals had no gap in HSE06 either.", "r²SCAN can give a metal moments that are too large, or that the real one lacks, and can choose the wrong order."], "caution": "The crystal's structure or ground state is in some doubt; see the notes after the results.", "structure": {"cell": {"a": 3.766, "c": 20.724}, "sites": [["Na", "3a", 0, 0, 0], ["Ti", "3b", 0, 0, 0.5], ["Se", "6c", 0, 0, 0.2381]], "relaxed_in": "r²SCAN", "starting_structure": "a calculated one from the Materials Cloud three-dimensional crystals database, as copied in the data set Massive Atomic Diversity"}, "values": {"log_moment_slope_with_log_volume": 0.27, "hydrostatic_bulk_modulus_GPa": 51.2}, "ground_state": {"method": "r²SCAN", "program": "dft", "energy_above_hull_meV_per_atom": 0, "magnetic_order": "antiferromagnetic", "kind_of_order_is_decided_in_this_method": false}, "notes_on_the_results": {"notes": ["With 2% less and more volume (steps of 0.02 in ln V), and the shape and atoms relaxed, in the same magnetic order, the pressure changes by +1.07 and −0.98 GPa, which is a bulk modulus of 51.2 GPa. Each 1% of volume changes a by 0.30% and c by 0.40%.", "The integral of the spin density's size, which is 0.30 μB per atom, changes by −0.57% when squeezed and by +0.53% when stretched, so d ln m/d ln V is 0.27.", "The remaining notes are on the crystal's structure and ground state.", "The magnetic order is undecided, since the lowest states are too close to rank with confidence.", "The Ti ions lie on a symmetry axis and, by a rough count from the net moment, may have their d level partly filled, and no run started from a Jahn–Teller distortion that alternates from ion to ion. So r²SCAN could have missed a gap that needs such a distortion, or an order of the orbitals or charges."]}, "run_times": {"this_property": ["r²SCAN relaxation in a fixed cell, 5 runs (8 atoms, 675 k-points, spin-polarised): from 9 s (1 step) to 17 s (3 steps) on 16 vCPUs (AMD EPYC), summing to 68 s."]}}